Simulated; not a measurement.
{"formula": "ScAl(BO3)2", "space_group": "R-3", "property": "band gap under pressure", "method": {"name": "r²SCAN, from cells of slightly less and more volume with the shape and atoms relaxed, at 0 K", "program": "dft", "known_error": "In our tests of r²SCAN on nine mostly stiff crystals without moments, the gap's dE/d ln V was on average 1.0 eV from the measured one and its dE/dP 7 meV per GPa, though a soft crystal's error per GPa can be many times that."}, "notes": ["The remaining notes are on the crystal's structure and ground state.", "The gap in r²SCAN is typically 20 to 30% too narrow, by our tests."], "values": {"gap_slope_with_pressure_meV_per_GPa": 23.5, "gap_slope_with_log_volume_eV": -4.55, "least_direct_gap_slope_with_log_volume_eV": -5.75, "hydrostatic_bulk_modulus_GPa": 194}, "structure": {"cell": {"a": 4.603, "c": 14.594}, "sites": [["Sc", "3a", 0, 0, 0], ["Al", "3b", 0, 0, 0.5], ["B", "6c", 0, 0, 0.2425], ["O", "18f", 0.0226, 0.3097, 0.2443]], "relaxed_in": "r²SCAN", "starting_structure": "a calculated one, made by putting other elements into a structure from the Materials Project or the Crystallography Open Database and relaxing it with the learned potential PET-OMat"}, "ground_state": {"method": "r²SCAN", "program": "dft", "energy_above_hull_meV_per_atom": 2, "band_gap_eV": 4.97, "magnetic_order": "none"}, "notes_on_the_results": {"notes": ["With 2% less and more volume (steps of 0.02 in ln V), and the shape and atoms relaxed, the pressure changes by +4.04 and −3.71 GPa, which is a bulk modulus of 194 GPa. Each 1% of volume changes a by 0.24% and c by 0.52%.", "The r²SCAN gap changes by +89 meV when squeezed and by −93 meV when stretched, so dE/d ln V is −4.55 eV and dE/dP is 23.5 meV per GPa.", "The least direct gap changes by +114 meV when squeezed and by −117 meV when stretched, so its dE/d ln V is −5.75 eV and its dE/dP is 29.7 meV per GPa."]}, "run_times": {"this_property": ["r²SCAN relaxation in a fixed cell, 5 runs (10 atoms, 448 k-points): from 6 s (1 step) to 10 s (4 steps) on 16 vCPUs (AMD EPYC), summing to 40 s.", "r²SCAN single point with band energies, 3 runs (10 atoms, 100 k-points, bands at 37 k-points): 4 to 7 s each on 4 vCPUs (AMD EPYC), summing to 17 s.", "Together these used 12 vCPU-minutes."]}}